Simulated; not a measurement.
{"formula": "GdCuOSe", "space_group": "P4/nmm", "property": "refractive index and optical absorption", "method": {"name": "r²SCAN by independent particles, moved to HSE06's gap, without excitons, local fields, phonons or spin–orbit coupling", "program": "dft", "known_error": "We have no test on magnets, and in our tests on 54 other crystals with direct gaps over 1.2 eV, it missed the refractive index measured below the gap by 3% on average."}, "notes": ["In a magnet one shift for all transitions is crude, and those within an ion's own shell, which colour many such crystals, are missing. r²SCAN misplaces the f levels of Gd, so the transitions from or to them are unreliable.", "The onsets share the error of HSE06's gap. In our tests on 80 compounds of Cu or Ag, HSE06 missed the measured gap by 0.35 eV on average, and was usually too narrow.", "The remaining notes are on the crystal's structure and ground state.", "The gap in r²SCAN is typically 20 to 30% too narrow, by our tests.", "r²SCAN can choose the wrong magnetic order, or give one to a crystal that really has none."], "values": {"refractive_index_at_long_wavelengths": 2.63, "electronic_permittivity": 6.9, "refractive_index_at_589_nm": 2.83, "refractive_index_at_589_nm_by_polarisation": {"across c": 2.88, "along c": 2.74}, "birefringence_at_long_wavelengths": 0.083, "birefringence_at_589_nm": 0.133, "abbe_number": null, "onset_of_direct_absorption_at_1_per_μm_eV": 2.5, "onset_above_band_gap_eV": 0.05, "onset_of_direct_absorption_at_10_per_μm_eV": 3.14, "direct_absorption_at_589_nm_per_μm": 0, "efficiency_of_an_ideal_solar_cell_0.5_μm_thick_by_direct_absorption_percent": 11.9}, "structure": {"origin_choice": 2, "cell": {"a": 3.909, "c": 8.742}, "sites": [["Gd", "2c", 0.25, 0.25, 0.3677], ["Cu", "2a", 0.75, 0.25, 0], ["O", "2b", 0.75, 0.25, 0.5], ["Se", "2c", 0.25, 0.25, 0.8215]], "relaxed_in": "r²SCAN", "starting_structure": "a calculated one from the Materials Project"}, "ground_state": {"method": "r²SCAN", "program": "dft", "energy_above_hull_meV_per_atom": 0, "magnetic_order": "antiferromagnetic"}, "notes_on_the_results": {"notes": ["Every transition is moved up by 0.69 eV, which makes the least direct gap 2.45 eV, as in HSE06. That is also its band gap.", "The transition across r²SCAN's least direct gap, at Γ, is allowed: its Kane energy 2|p|²/m is 2.36 eV, as a mean over polarisations (3.5 across c and 0.00 along c). That is summed over the 2 transitions within about 0.03 eV of the lowest.", "Some polarisation reaches 1 per μm at 2.48 eV, and at 3.06 eV all of them do, a spread of 0.59 eV. By axis, it is first reached at 2.48 eV across c and 3.06 eV along c.", "Up to 9 eV, the mean ε₂, smoothed, has peaks of 6.6 at 3.9 eV, 7.4 at 5.8 eV and 9.4 at 6.9 eV.", "The mean index rises by 0.2405 from 656 to 486 nm, for an Abbe number of 7.6, which doesn't count, since the crystal absorbs at or near those wavelengths.", "Sunlight (AM1.5G) offers 6.9 mA/cm² above the band gap of 2.45 eV, of which a film 500 nm thick on a mirror, with no reflection at its front, absorbs 6.0. With only the radiative loss of a perfect absorber with that gap, a film's efficiency would be 11.9%."]}, "run_times": {"this_property": ["HSE06 single point with band energies (8 atoms, 64 k-points, bands at 2 k-points, spin-polarised): 48 s on 16 vCPUs (AMD EPYC).", "r²SCAN single point with independent-particle optics, 2 runs (8 atoms, 294 k-points, spin-polarised): 88 s (1 k-point for the optics, 37 empty bands) and 8.2 min (52 empty bands) on 4 vCPUs (AMD EPYC).", "Together these used 51 vCPU-minutes."]}}